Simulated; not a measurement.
{"fragment": "CH3NHCH2", "formula": "C2H6N", "face": "Co(0001)", "about": "Part of a network of reactions for the thermal atomic layer deposition of Co on itself. The slab was cut from the crystal at rev-vdW-DF2's lattice (a = 2.478, c = 4.003 Å), and is 6.0 Å thick, with its lowest 50% of atoms held. It's a magnet in rev-vdW-DF2, with up to 1.7 μB on an atom, and the learned potentials that proposed its structures take no spin. In rev-vdW-DF2's tests of this slab with Cl, CO and an adatom, a finer k-mesh than the energies' moved an energy of adsorption by up to 0.02 eV (1.2%), a wider cell (where the site was the same) by 0.01 eV (0.7%), and more held layers by 0.02 eV (0.9%), where the percentages are of those energies' mean size. r²SCAN+rVV10 makes the clean slab a stronger magnet than rev-vdW-DF2 does (1.80 μB an atom against 1.67), and can stand apart on it: counted from CH₄ and H₂, it puts a C atom 0.67 eV higher, against at most 0.13 on the pure metals without spin.", "method": "Plane-wave PAW DFT. rev-vdW-DF2 made the structures and vibrations, from starts that learned potentials proposed, and r²SCAN+rVV10, optB88-vdW and RPBE are single points on those structures. optB88-vdW is close kin to rev-vdW-DF2, so their agreement shows little, and RPBE has no dispersion, so it binds large fragments too weakly. A star marks what is adsorbed. Each fragment is alone in its cell on a clean face, where a film that grows is crowded and rough. Energies are electronic, with no zero-point energy unless they say so. The slab is Co64, with its lowest 32 atoms held, in a cell of 0.85 nm² by 22.5 Å, with a dipole correction. Its k-mesh is 2×2 shifted for structures and 3×3 shifted for energies, which are extrapolated from a Gaussian smearing of 0.2 eV. Each energy had a search for lower electronic states. rev-vdW-DF2's also tested for a magnet, and the other methods have spin only where it found one. Free molecules and solids were relaxed in rev-vdW-DF2 too, in cells and meshes of their own, and each method has one cutoff for them and the slab. Atoms count as bonded within 1.22 times the sum of their covalent radii plus 0.1 Å, and hollows of different stacking aren't told apart. Wavenumbers are with the slab held still, so by the reduced mass the stretch of a bond to one of its atoms is too low, by up to about half where that atom is much the lighter.", "search": "The learned potential PET-MAD relaxed 112 starts, which were made by docking it at random sites. It then tried 64 changes to the lowest. Another learned potential relaxed 144 more starts. DFT relaxed 5 of the proposed structures.", "known_errors": ["Against 9 binding energies of H, O and small molecules on Ru, Rh and Ir, derived from measurements, the mean absolute error was 0.33 eV (29% of the mean size) in rev-vdW-DF2, 0.49 (43%) in r²SCAN+rVV10, 0.33 (29%) in optB88-vdW and 0.29 (25%) in RPBE. In rev-vdW-DF2, all of them were too strong. RPBE's error is mostly that of NH₃ and two alkanes, which it binds too weakly or not at all. In rev-vdW-DF2, 7 differences between them of over 0.2 eV (0.61 on average) were 25% off, and 100% had the right sign. So rev-vdW-DF2 missed our pass mark (0.2 eV and 25%, with differences under 50% off and 85% right in sign). Trends between faces are barely tested. No measured case had a halogen, a precursor or a large ligand, or was on Mo or a compound.", "A random 75 early fragments were searched again, about three times as hard and from another seed. In rev-vdW-DF2 that found a state over 0.1 eV lower (3% of a mean formation energy) in 6 of them, by at most 0.8 eV. The larger ones among them had had about 50 to 65 starts on PET-MAD, where later ones have 112."], "first_starts_that_became_something_else_on_PET-MAD": {"CH3NHCH* + H*": 1}, "formation_energy_eV": {"reaction": "2 CH4(g) + NH3(g) → CH3NHCH2* + 2.5 H2(g)", "rev-vdW-DF2": 1.29, "r²SCAN+rVV10": 1.47, "optB88-vdW": 1.33, "RPBE": 2.68, "range": "1.39 eV, 82% of their mean size (0.18 eV without RPBE)", "signs": "agree"}, "in_rev-vdW-DF2": {"bonded": "C to 3 Co; N to 1 Co", "bonds_to_the_slab_Å": {"C1–Co(s)": [2.12, 2.15, 2.34], "N4–Co(s)": [2.0]}, "own_bonds_Å": {"C1–H2": 1.12, "C1–H3": 1.11, "C1–N4": 1.47, "N4–H5": 1.02, "N4–C6": 1.47, "C6–H7": 1.1, "C6–H8": 1.1, "C6–H9": 1.1}, "bader_charge_e": -0.19, "bader_charges_e": {"C1": -0.03, "H2": 0.04, "H3": 0.04, "N4": -0.99, "H5": 0.37, "C6": 0.31, "H7": 0.03, "H8": 0.01, "H9": 0.03}, "work_function_eV": {"clean": 5.21, "with_it": 3.96}, "d_band_centre_of_the_bonded_atoms_when_clean_eV": -1.39, "moment_of_the_cell_μB": {"clean": 106.89, "with_it": 105.92}, "largest_move_of_a_slab_atom_Å": 0.11, "wavenumbers_cm-1": "82 102 172 192 235 289 326 381 462 794 901 1012 1046 1083 1127 1203 1306 1386 1395 1427 1439 2777 2839 2909 2978 3024 3353", "poses_and_their_eV_above_it_on_the_structures_mesh": [["C to 3 Co; N to 1 Co", 0.0], ["C to 2 Co; N to 1 Co", 0.01]], "structure_Å": "C1 0.00 0.00 1.72; H2 -0.02 -1.04 2.13; H3 -0.88 0.53 2.14; N4 1.24 0.70 2.09; H5 1.95 0.04 2.41; C6 1.11 1.83 3.01; H7 0.40 2.56 2.60; H8 0.76 1.50 4.00; H9 2.09 2.33 3.10; Co(s) 1.44 0.88 0.10; Co(s) 0.15 -1.29 0.06; Co(s) -1.08 0.83 0.05"}, "run_times": ["a search for a fragment's poses with the learned potential PET-MAD (73 atoms): 333 s on 16 vCPUs (AMD EPYC).", "relaxations with a learned potential, and not DFT (73 atoms): 17 s on one shared H100.", "rev-vdW-DF2 relaxation of a slab, 6 runs (64 to 73 atoms): 82 to 929 s each on 16 vCPUs (AMD EPYC, Intel Xeon).", "rev-vdW-DF2 single point on a slab, with a search for lower electronic states, 3 runs (64 to 73 atoms): 138 to 294 s each on 16 vCPUs (AMD EPYC, Intel Xeon).", "r²SCAN+rVV10 single point on a slab, with a search for lower electronic states, 2 runs (64 to 73 atoms): 241 to 833 s each on 16 vCPUs (AMD EPYC, Intel Xeon).", "optB88-vdW single point on a slab, with a search for lower electronic states, 2 runs (64 to 73 atoms): 200 to 277 s each on 16 vCPUs (AMD EPYC, Intel Xeon).", "RPBE single point on a slab, with a search for lower electronic states, 2 runs (64 to 73 atoms): 124 to 195 s each on 16 vCPUs (AMD EPYC, Intel Xeon).", "rev-vdW-DF2 force constants of an adsorbate by finite differences in the DFT code, 2 runs (73 atoms): 510 to 1,050 s each on 16 vCPUs (AMD EPYC, Intel Xeon)."]}